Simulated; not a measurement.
{"formula": "Tl2SrBr4", "space_group": "C2/m", "property": "band gap", "method": {"name": "HSE06, without phonons or spin–orbit coupling, but for the values that name the coupling", "program": "dft", "known_error": "In our tests on ten halides of Tl or Pb, HSE06 without spin–orbit coupling missed the measured gap by 0.3 eV on average, either way."}, "notes": ["The change that spin–orbit coupling makes to the gap is from HSE06 made self-consistent with it.", "In our tests on five halides of Tl or Pb, HSE06's gap with the coupling was 0.4 to 1.0 eV narrower than the measured one.", "Coordinates of k are in the reciprocal axes of the conventional cell."], "caution": "The crystal's structure or ground state is in some doubt; see the notes after the results.", "values": {"band_gap_eV": 3.99, "gap_type": "direct", "valence_top_at": "zone-boundary point k = (1, 0, 0)", "conduction_bottom_at": "zone-boundary point k = (1, 0, 0)", "least_direct_gap_eV": 3.99, "band_gap_with_spin_orbit_eV": 3.74, "least_direct_gap_with_spin_orbit_eV": 3.74}, "structure": {"cell": {"a": 12.739, "b": 4.573, "c": 9.113, "beta": 117.08}, "sites": [["Tl", "4i", 0.3488, 0, 0.3424], ["Sr", "2a", 0, 0, 0], ["Br", "4i", 0.0832, 0, 0.3672], ["Br", "4i", 0.3273, 0, 0.9258]], "relaxed_in": "r²SCAN+rVV10", "starting_structure": "a calculated one from the Alexandria database"}, "ground_state": {"method": "r²SCAN+rVV10", "program": "dft", "energy_above_hull_meV_per_atom": 49, "band_gap_eV": 3.52, "band_gap_with_spin_orbit_eV": 3.26, "magnetic_order": "none"}, "notes_on_the_results": {"notes": ["The remaining notes are on the crystal's structure and ground state.", "The crystal's relaxation moved far from the starting structure."]}, "run_times": {"this_property": ["HSE06 single point with band energies, 2 runs (7 atoms, 24 k-points): 17 s (bands at 4 k-points) and 21 s (bands at 2 k-points) on 16 vCPUs (Intel Xeon).", "HSE06+SOC single point with band energies (7 atoms, 24 k-points, bands at 2 k-points): 79 s on 16 vCPUs (Intel Xeon).", "Together these used 31 vCPU-minutes."]}}